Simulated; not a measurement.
{"formula": "GeAt4O12", "space_group": "P-1", "property": "point defect", "of": {"defect": "Ge vacancy"}, "method": {"name": "r²SCAN supercell at one k-point, searched from several starting structures in PBEsol, corrected for its size, and set against HSE06's band edges", "program": "VASP 6.6.1, with our DFT code for the band edges and the permittivity, and pydefect 0.10.1 for the correction", "known_error": "This sort of defect wasn't checked systematically, but donors' levels deeper than 0.1 eV were 0.4 eV from measured ones on average, and anion vacancies' 0.6 eV; formation energies were 0.5 eV off for Schottky and Frenkel pairs, nearly all in halides, and a like calculation of neutral oxygen vacancies was 0.8 eV off."}, "notes": ["Charges from +2 to −4 were calculated, in a supercell of 68 atoms whose images lie 10.1 Å apart. There, at one mean-value k-point, away from Γ, VASP relaxed 57 defect structures with PBEsol, and then, with r²SCAN, the best at each charge that the defect held. A relaxation stops, often at its first step in the second functional, once it is predicted to gain under 4 meV more in the first or 8 meV in the second, and that gain is counted. One that runs out of steps may have up to 50 meV left. The size correction (after Kumagai and Oba) uses a static permittivity of 14 to 34 by axis.", "The band edges are HSE06's, by our DFT code, 3.3 eV apart. Aligned by the mean electrostatic potential, HSE06's valence-band top lies 0.57 eV below r²SCAN's, and its conduction-band bottom 0.25 eV above r²SCAN's, whose gap is 2.48 eV with the supercell's settings. These values leave out spin–orbit coupling, which narrows the ground state's gap by 0.44 eV. Unless it is said below, a deep level stays put while those edges move, so its depth changes by that edge's shift.", "Each charge's spin was chosen at a k-point that splits degenerate levels, and in PBEsol unless another came close there, so a higher one may be the true one. Only the nearest neighbours are listed, so longer bonds may be left out.", "The remaining notes are on the crystal's structure and ground state.", "Nearly all the compounds of At from which the hull is built are copies of like elements' compounds, so a missing competing phase is likelier than usual.", "Spin–orbit coupling, left out unless a result names it, is strong in At. In our r²SCAN tests it raised four astatides' formation energies by 0.2 eV per At atom, lowered KAtF₄'s by as much, and narrowed the astatides' gaps by up to 0.9 eV.", "The gap in r²SCAN is typically 20 to 30% too narrow, by our tests.", "With spin–orbit coupling a gap in r²SCAN is usually too narrow, so it needn't be nearer the real one than the gap without."], "caution": "Some of these results are doubtful; see the notes after them.", "values": {"stable_charges": null, "transition_levels": null, "formation_energy_with_fermi_level_at_valence_band_top_eV": null, "formation_energy_with_fermi_level_in_mid_gap_eV": null}, "structure": {"cell": {"a": 5.065, "b": 6.019, "c": 8.132, "alpha": 88.39, "beta": 87.1, "gamma": 89.83}, "sites": [["Ge", "1a", 0, 0, 0], ["At", "2i", 0.0113, 0.7181, 0.3345], ["At", "2i", 0.4894, 0.7794, 0.728], ["O", "2i", 0.1593, 0.2391, 0.8773], ["O", "2i", 0.1894, 0.0426, 0.1934], ["O", "2i", 0.179, 0.5712, 0.6087], ["O", "2i", 0.2694, 0.1092, 0.5484], ["O", "2i", 0.2723, 0.8001, 0.9319], ["O", "2i", 0.3437, 0.4954, 0.2167]], "relaxed_in": "r²SCAN", "starting_structure": "a guess, made by putting other elements into another crystal's structure, with its cell estimated from like compounds, by learned potentials and a fit to DFT's volumes"}, "ground_state": {"method": "r²SCAN", "program": "our DFT code", "energy_above_hull_meV_per_atom": 58, "magnetic_order": "none"}, "notes_on_the_results": {"notes": ["The defect's levels aren't settled, since at a charge of +1 the whole cell rearranged. Started from the same rearrangement, the perfect supercell gains nothing that matters in PBEsol, so the rearrangement is the defect's own, and reaches too far for this cell.", "The study goes on without counting those runs of the defect, so none of the numbers below is settled. As the Fermi level rises through the gap, the defect's charge goes from +2 to 0, then −1, then −2, then −4. (+2/0) lies 0.88 eV above the valence-band top and 2.43 eV below the conduction-band bottom. It takes more than one electron at once (negative U), and there the charge +1 lies 0.63 eV higher. (0/−1) lies 1.69 eV above the valence-band top and 1.61 eV below the conduction-band bottom. (−1/−2) lies 1.73 eV above the valence-band top and 1.58 eV below the conduction-band bottom. (−2/−4) lies 1.73 eV above the valence-band top and 1.57 eV below the conduction-band bottom. It takes more than one electron at once (negative U), and there the charge −3 lies 0.55 eV higher with its hole self-trapped (and its self-interaction taken out).", "At a charge of −4, its 6 nearest O (at first 1.90 Å away) move about 0.2 Å outwards. At a charge of −2, its 6 nearest O (at first 1.90 Å away) move by up to 0.4 Å outwards and 0.3 Å inwards, and two O have formed a bond of 1.39 Å. At a charge of −1, with one unpaired electron and 77% of the atoms' spin on two O, one O atom nearby moves 1.1 Å towards the site, and then has 1 O at 1.28 Å, while 2 other O atoms move 0.6 Å. At a charge of 0, with two unpaired electrons and 93% of the atoms' spin on two O, its 6 nearest O (at first 1.90 Å away) move by up to 0.7 Å outwards and 0.7 Å inwards, and two O have formed a bond of 1.22 Å. At a charge of +2, one O atom nearby moves 1.8 Å, into the empty site, and then has 1 O at 1.32 Å, while one other O atom moves 1.4 Å, and 4 atoms have between them formed 2 O–O bonds of 1.33 Å.", "Formation energy, not settled: 3.50 eV with the Fermi level in mid-gap (1.75 eV at the valence-band top and −2.83 eV at the conduction-band bottom), with a chemical potential, counted from the element at 0 K, of −4.53 eV for Ge, in equilibrium with elemental At, solid At₂O₅ (structure by analogy) and solid GeO₂ from the Materials Project. By these energies the crystal can't form from O₂ at 1000 K and 1 bar (−1.10 eV for O), so, of the growths that its competing phases allow, the one that needs the least of that gas is taken, whether or not it is the best. Where the energy is below zero, the defect would form until it had moved the Fermi level. These energies put the crystal 58 meV per atom above its competing phases of other formulas, so it is taken as level with them, which narrows the chemical potentials' range or fixes them.", "At a charge of −1 the defect can capture a hole from the valence-band top, which frees 1.69 eV. Its luminescence isn't settled, since its levels aren't, so these numbers are only for information. The atoms then move, by 6.2 amu^½ Å in mass-weighted distance, and give 1.12 eV to phonons, so the emission peaks at 0.58 eV. Of that relaxation, 0.20 eV is the correction for the cell's size, mostly for the ions' polarisation beyond it. The motion and its forces are only those within the cell. By the forces that set off that motion, the phonons' mean energy is 34 meV, and so the Huang–Rhys factor is 32. That makes the band 0.46 eV wide at half its height in the cold, and 0.61 eV at 300 K. The two states' parabolas cross 0.07 eV up, which is the classical barrier to capture without light. Any error in HSE06's gap passes into these energies.", "At a charge of +2 and +1 at least one starting structure didn't settle, or rearranged the whole cell, and is left out. At a charge of −2 or above, the vacancy's holes can bond the anions around it in many ways. So further starting structures brought those anions together, or moved one towards the empty site. The most promising new structures, if any, were also relaxed in r²SCAN, and count where it finds them clearly lower. A still lower one isn't ruled out.", "These further numbers aren't settled. Another state at a charge of +1 isn't counted, since the whole cell rearranged. If it is counted, then by r²SCAN's own states, at +2, +1, 0, −1, −2, −3 and −4, without the trapped one, (+2/+1) lies 0.41 eV above the valence-band top, and (+1/0) lies 1.34 eV above the valence-band top."]}, "run_times": {"this_property": ["Our DFT code, r²SCAN single point (17 atoms, 40 k-points): 19 s on 4 vCPUs (Intel Xeon).", "Our DFT code, HSE06 single point with band energies (17 atoms, 40 k-points, bands at 2 k-points): 2.3 min on 16 vCPUs (Intel Xeon).", "Our DFT code, r²SCAN single point with band energies (17 atoms, 80 k-points, bands at 4 k-points): 17 s on 16 vCPUs (Intel Xeon).", "Our DFT code, r²SCAN DFPT Γ-point phonons, permittivity and Born charges with their ground state (17 atoms, 72 k-points, 384-point k-mesh for the field's response in a reduced basis): 45 min on 16 vCPUs (Intel Xeon).", "pydefect, finite-size charge corrections, 61 runs: 1 to 4 s each on 4 vCPUs, summing to 2.4 min.", "Its runs, timed or not, include those on the perfect crystal, and any on an element, but not those behind its hull of competing phases."]}}